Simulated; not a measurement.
{"formula": "K3Mo10O30", "space_group": "C2/m", "property": "relaxed structure and ground state", "method": {"name": "vdW-DF3-opt2", "program": "VASP 6.6.1", "in_general": "The crystal is relaxed with density functional theory in VASP, a plane-wave PAW code, using vdW-DF3-opt2, a nonlocal van der Waals functional, with spin. DFT starts from a learned potential's guess (PET-MAD or PET-OMat) where that lies near the starting structure, and from the starting structure too where the guess goes far. A few collinear magnetic orders are tried wherever a moment survives, and the relaxation keeps the starting symmetry unless such an order lowers it. All this is at 0 K, for perfectly ordered crystals, without zero-point energy, spin–orbit coupling or a Hubbard U. VASP gives the energies, forces and stresses, and our own optimiser moves the atoms and the cell, with the stress corrected for the finite cutoff."}, "structure": {"cell": {"a": 18.245, "b": 7.557, "c": 9.9, "beta": 117.8}, "sites": [["K", "2a", 0, 0, 0], ["K", "4i", 0.3146, 0, 0.7814], ["Mo", "4i", 0.2731, 0, 0.3263], ["Mo", "8j", 0.0804, 0.2452, 0.4569], ["Mo", "8j", 0.1377, 0.2507, 0.8464], ["O", "4e", 0.25, 0.25, 0], ["O", "4i", 0.0806, 0, 0.4878], ["O", "4i", 0.1411, 0, 0.831], ["O", "4i", 0.1799, 0, 0.1636], ["O", "4i", 0.2496, 0, 0.4756], ["O", "4i", 0.3446, 0, 0.1887], ["O", "4i", 0.4122, 0, 0.5073], ["O", "8j", 0.0376, 0.2532, 0.6466], ["O", "8j", 0.0873, 0.2821, 0.952], ["O", "8j", 0.1018, 0.2477, 0.307], ["O", "8j", 0.1862, 0.2571, 0.6607]], "relaxed_in": "vdW-DF3-opt2", "starting_structure": "a measured one from the Crystallography Open Database", "before_relaxation": {"space_group": "C2/m", "cell": {"a": 18.255, "b": 7.564, "c": 9.894, "beta": 117.6}, "sites": [["K", "2a", 0, 0, 0], ["K", "4i", 0.3118, 0, 0.7803], ["Mo", "4i", 0.2741, 0, 0.3264], ["Mo", "8j", 0.0795, 0.2446, 0.4572], ["Mo", "8j", 0.1385, 0.2501, 0.8463], ["O", "4e", 0.25, 0.25, 0], ["O", "4i", 0.0801, 0, 0.4891], ["O", "4i", 0.1412, 0, 0.8305], ["O", "4i", 0.1809, 0, 0.1633], ["O", "4i", 0.2502, 0, 0.474], ["O", "4i", 0.3437, 0, 0.187], ["O", "4i", 0.4109, 0, 0.5067], ["O", "8j", 0.0379, 0.254, 0.6459], ["O", "8j", 0.0884, 0.2821, 0.9508], ["O", "8j", 0.1014, 0.2444, 0.3085], ["O", "8j", 0.1853, 0.2578, 0.661]]}}, "values": {"volume_Å3_per_atom": 14.04, "density_g_per_cm3": 4.28, "formation_energy_eV_per_atom": -2.168, "band_gap_eV": 0.0, "magnetic_order": "none"}, "measured": ["Measured at an unlisted temperature: a = 18.255 Å, b = 7.564 Å, c = 9.894 Å and β = 117.60° (Zeitschrift für Kristallographie 149, 127, 1979; COD 8103530). The relaxed volume is 0.3% smaller. In the measured cell, the relaxed fractional coordinates put every atom within 0.05 Å of its measured place."], "notes_on_the_results": {"notes": ["Relaxed K₃Mo₁₀O₃₀: space group C2/m, 43 atoms in the primitive cell, 14.04 Å³ per atom, 4.28 g/cm³", "Neighbours: K1 has 10 O (4 at 2.83, 2 at 2.90 and 4 at 3.31 Å) [2 more O at 3.67 Å]. K2 has 10 O (7 at 2.69 to 2.91 and 3 at 3.42 to 3.47 Å) [5 more O at 3.81 to 3.89 Å]. Mo1 has 6 O (2 at 1.71 to 1.72, 2 at 1.96 and 2 at 2.28 to 2.33 Å, the nearest two 106° apart) [MoO₆ octahedron, uneven bonds, angles 73 to 106°]. Mo2 and Mo3 have 6 O (5 at 1.70 to 2.04 and 1 at 2.35 to 2.38 Å) [MoO₆ octahedron, uneven bonds, angles 72 to 111°]. O1 has 2 Mo at 1.90 Å (180° apart) and 2 K at 3.47 Å. O2 has 2 Mo at 1.88 Å (161° apart). O3 has 2 Mo at 1.90 Å (169° apart) and 1 K at 3.42 Å. O4 and O5 have 1 Mo at 1.71 to 1.72 Å and 1 K at 2.69 to 2.90 Å. O6, O7 and O8 have 3 Mo (2 at 1.90 to 1.97 and 1 at 2.28 to 2.35 Å, the nearest two 146 to 161° apart). O9 has 1 Mo at 1.70 Å and 2 K at 2.83 and 2.91 Å. O10 has 1 Mo at 1.70 Å and 2 K at 2.82 and 3.31 Å. O11 has 3 Mo (1 at 1.96, 1 at 2.04 and 1 at 2.38 Å, the nearest two 105° apart) and 1 K at 2.84 Å. The shortest Mo–Mo distance is 3.18 Å and K–Mo 3.86 Å.", "Formation energy: −2.168 eV per atom, from bcc K (space group Im-3m), bcc Mo (space group Im-3m) and O₂ molecules.", "Magnetism: no moments. No lower state came from starting with parallel or opposed spins.", "Band gap (vdW-DF3-opt2): none, so it is a metal. Its Fermi level lies about 1.2 eV above a gap of about 0.7 eV, with 3 electrons between them for every 43 atoms. The density of states at the Fermi level, averaged over about 0.1 eV, is 0.09 per eV per atom."]}, "run_times": {"this_calculation": ["The learned potential PET-MAD, first guess at the structure, which DFT may not use (43 atoms): 21 s on 4 vCPUs (AMD EPYC).", "VASP, vdW-DF3-opt2 single point, 9 runs (43 atoms): from 5.2 min (30 k-points, light settings) to 28 min (10 k-points, spin-polarised, light settings) on 32 vCPUs, summing to 1.7 h.", "The learned potential PET-OMat, finite-difference Hessian to precondition DFT's relaxation (43 atoms): 15 s on 4 vCPUs (AMD EPYC).", "VASP, vdW-DF3-opt2 relaxation (43 atoms, 36 k-points, 6 steps): 41 min on 32 vCPUs (AMD EPYC).", "VASP, vdW-DF3-opt2 single point with band energies (43 atoms, 100 k-points, bands at 79 k-points): 36 min on 32 vCPUs (AMD EPYC).", "Together these used 95 vCPU-hours."]}}